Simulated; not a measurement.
{"formula": "AgTe", "space_group": "Pnma", "property": "an insulator's quasiparticle gap, as photoemission measures it", "method": {"name": "G₀W₀, starting from the crystal as relaxed in r²SCAN+rVV10", "program": "dft", "settings": {"start": "PBE"}, "as_run": ["G₀W₀ from PBE, by the DFT code, on the structure that r²SCAN+rVV10 relaxed in the DFT code, with the screening's full dependence on frequency and without spin–orbit coupling or phonons."], "by_quantity": ["band gap, least direct gap: G₀W₀ from PBE"], "in_general": "One step of many-body perturbation theory corrects a starting functional's band edges for screened exchange and correlation. Excitons, phonons and spin–orbit coupling, which usually lower absorption edges, are left out. Started from r²SCAN it averaged 0.1 eV above 24 simple solids' measured gaps, and started from HSE06 0.3, scattering by 0.2. From r²SCAN, shallow filled d levels left gaps too narrow, by 1.4 eV in CuCl and 0.5 in ZnO, probably partly because our basis is incomplete. The DFT code calculates the quasiparticle levels. Our own scripts extrapolate them in plane waves and k-points, interpolate the corrections onto the crystal's denser bands, and for heavy atoms may estimate spin–orbit coupling from its effect in r²SCAN.", "caveats": ["One step of GW depends on its start. From PBE it usually leaves gaps too narrow, most with shallow filled d levels, or where it more than doubles PBE's gap."]}, "notes": ["G₀W₀ from PBE, by the DFT code, on the structure that r²SCAN+rVV10 relaxed in the DFT code, with the screening's full dependence on frequency and without spin–orbit coupling or phonons."], "caution": "Some of these results are doubtful; see the notes after them.", "values": {"band_gap_by_G₀W₀_from_PBE_in_eV": 0.64, "least_direct_gap_by_G₀W₀_from_PBE_in_eV": 0.67, "excess_of_the_least_direct_gap_over_the_band_gap_by_G₀W₀_from_PBE_in_eV": 0.03}, "structure": {"cell": {"a": 19.889, "b": 8.942, "c": 4.656}, "sites": [["Ag", "4c", 0.0579, 0.25, 0.2106], ["Ag", "4c", 0.3457, 0.25, 0.2152], ["Ag", "8d", 0.0688, 0.0039, 0.6088], ["Te", "4c", 0.2402, 0.25, 0.8106], ["Te", "4c", 0.4747, 0.25, 0.7989], ["Te", "8d", 0.1586, 0.0227, 0.069]], "relaxed_in": "r²SCAN+rVV10", "starting_structure": "a measured one from the Crystallography Open Database"}, "notes_on_the_results": {"notes": ["Band gap by G₀W₀: 0.64 eV, indirect, from a point near k = (0, 0, 0.11) to Γ. At their nearest, the two edges' k-points lie 0.15 Å⁻¹ apart. The least direct gap is 0.67 eV, at Γ. Other k-points, in another valley or along a flat band, lie so near an edge in energy that whether the gap is direct is too close to tell. Taken at face value, the valence band is 0.05 eV lower at a point near k = (0, 0, 0.33) than at a point near k = (0, 0, 0.11). Here k is in the reciprocal axes of the conventional cell.", "In PBE, G₀W₀'s two edge states lie 0.35 eV apart. With bare exact exchange in place of PBE's exchange and correlation they would lie 4.5 eV apart, so screening takes back 3.8 eV. The quasiparticles' weights Z are 0.74 at the top and 0.75 at the bottom.", "Convergence: 8 k-points, with the screening and the empty bands cut off at 100 eV, give an unconverged 0.61 eV. Extrapolating the mesh, from 4 and 8 points, changes that by +0.02 eV. Extrapolating the basis, by runs with harder PAW files and cutoffs of up to 260 eV on a coarser mesh, and by a remainder that is fitted to higher cutoffs in small cells, changes it by +0.01 eV. An edge lies between the mesh's points, where the correction is interpolated. The numerical error is about ±0.06 eV, mostly from the basis."], "on_the_method": {"caveats": ["An edge lies between the mesh's points, where the correction is interpolated. The numerical error is about ±0.06 eV, mostly from the basis."], "uncertainty_of_the_calculation": {"band gap": "0.06 eV"}}}, "run_times": {"this_calculation": ["G₀W₀@PBE quasiparticle energies with their ground state, 3 runs (32 atoms): from 5.9 min (2 k-points, 2,161 bands, 100 eV screening cutoff) to 11 min (4 k-points, 2,161 bands, 100 eV screening cutoff) on 16 vCPUs (AMD EPYC), summing to 25 min.", "G₀W₀@PBE quasiparticle energies with their ground state, 3 runs (32 atoms): from 22 min (8 k-points, 2,161 bands, 100 eV screening cutoff) to 4.2 h (2 k-points, 8,164 bands, 260 eV screening cutoff) on 60 vCPUs (AMD EPYC), summing to 4.9 h.", "r²SCAN+rVV10 single point with band energies (32 atoms, 30 k-points, bands at 2 k-points): 20 s on 16 vCPUs (Intel Xeon).", "r²SCAN single point (32 atoms, 12 k-points): 37 s on 4 vCPUs (Intel Xeon).", "r²SCAN single point (32 atoms, 48 k-points): 31 s on 16 vCPUs (Intel Xeon).", "r²SCAN single point with band energies, 3 runs (32 atoms, 30 k-points): from 21 s (bands at 2 k-points) to 41 s (bands at 52 k-points) on 16 vCPUs, summing to 97 s.", "r²SCAN+SOC single point with band energies (32 atoms, 20 k-points, with a search for the band edges over many further k-points): 63 s on 16 vCPUs (AMD EPYC).", "Together these used 304 vCPU-hours."]}}